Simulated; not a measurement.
{"formula": "Hf2Te", "space_group": "C2/m", "property": "surface energy and work function", "of": {"face": "(1 0 0)", "termination": "Hf2Te, with Te at 0.72 Å beneath it as cut"}, "method": {"name": "r²SCAN on a slab", "program": "dft", "known_error": "In our r²SCAN tests, work functions were 0.2 eV too low on average and up to 0.7 (37 faces of 16 crystals), and five elements' mean surface energies within 21% of measurement; compounds' are untested."}, "notes": ["The surface stress is rough: in our test on one face of a metal, it went from 0.8 to 1.9 N/m with the mesh and the thickness.", "The cut breaks 13.2 Hf–Hf (3.11 to 3.39 Å) and 5.3 Hf–Te (3.01 Å) bonds per nm², for the two new faces together.", "The slab is bare and stoichiometric. A learned potential (PET-OMat) chose its cut and starting positions, from which r²SCAN relaxed it. A reconstruction may have been missed, and no other thickness was tried.", "The values leave out spin–orbit coupling."], "caution": "The crystal's structure or ground state is in some doubt; see the notes after the results.", "values": {"surface_energy_J_per_m2": 0.87, "work_function_eV": 4.0, "tensile_surface_stress_averaged_over_directions_N_per_m": -0.2, "outer_atoms_move_out_from_slab_middle_A": {"Hf": {"least": -0.27, "greatest": -0.17}, "Te": 0.07}}, "structure": {"cell": {"a": 15.245, "b": 3.751, "c": 10.094, "beta": 90.5}, "sites": [["Hf", "4i", 0.0882, 0, 0.4239], ["Hf", "4i", 0.2209, 0, 0.1267], ["Hf", "4i", 0.2502, 0, 0.6164], ["Hf", "4i", 0.4106, 0, 0.3425], ["Te", "4i", 0.1339, 0, 0.8699], ["Te", "4i", 0.4169, 0, 0.8007]], "relaxed_in": "r²SCAN", "starting_structure": "a calculated one from the Materials Project", "slab": {"atoms": 24, "thickness_A": 15.2, "surface_cell": {"a": 3.75, "b": 10.09, "gamma": 90.0}}}, "ground_state": {"method": "r²SCAN", "program": "dft", "energy_above_hull_meV_per_atom": 18, "magnetic_order": "none"}, "notes_on_the_results": {"notes": ["The remaining notes are on the crystal's structure and ground state.", "Learned potentials relaxed some other structures of this formula and put them higher, and DFT didn't calculate them, so one may still be lower."]}, "run_times": {"this_property": ["The learned potential PET-OMat, first guess at the structure, which DFT may not use (12 atoms): 8 s on 4 vCPUs (AMD EPYC).", "The learned potential PET-OMat, screening and relaxations of candidate slabs, 3 runs (at most 112 atoms): from 36 s (1 face) to 3.9 min (15 faces) on 16 vCPUs, summing to 5.2 min.", "r²SCAN relaxation in a fixed cell, 3 runs (24 atoms, cell with vacuum): from 64 s (40 k-points, 6 steps) to 95 s (50 k-points, 7 steps) on 16 vCPUs (AMD EPYC), summing to 3.8 min.", "r²SCAN single point, 6 runs: from 55 s (24 atoms, 90 k-points, cell with vacuum) to 2.5 min (12 atoms, 735 k-points) on 16 vCPUs, summing to 8.6 min.", "Together these used 4.7 vCPU-hours.", "These runs were for 3 cuts of its faces together."]}}